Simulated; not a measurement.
{"formula": "CoIr3", "space_group": "Imm2", "property": "Bader charges", "method": {"name": "r²SCAN, with Bader's analysis of the density", "program": "our DFT code", "known_error": "In our tests on over 100 crystals, our DFT code's and VASP's mean charges of an element differed by 0.01 e in the median, and by about 0.3 e at most, in perchlorates, where our DFT code's match a calculation with all the electrons."}, "notes": ["A Bader charge is not an oxidation state: in a salt it's usually smaller, and in an alloy it also counts how the atoms share the space.", "Our own script averages the atoms' charges, and gives any maximum of the density on a bond between two like atoms of a non-metal or metalloid to those atoms.", "Electrons between the atoms, as in an electride, count as an atom's unless the density has a maximum there.", "The values leave out spin–orbit coupling.", "The remaining notes are on the crystal's structure and ground state.", "r²SCAN puts the magnetic metals Cr, Fe and Co too low in energy beside many of their compounds, so one that has been made can seem unstable, most of all where that element is among its competing phases.", "r²SCAN can give a metal moments that are too large, or that the real one lacks, and can choose the wrong order."], "values": {"mean_charges_e": {"Co": 0.6, "Ir": -0.2}, "mean_basin_volumes_Å3": {"Co": 9.6, "Ir": 14.9}}, "structure": {"cell": {"a": 2.702, "b": 8.599, "c": 4.685}, "sites": [["Co", "2a", 0, 0, 0], ["Ir", "2b", 0, 0.5, -0.0012], ["Ir", "4d", 0, 0.25, 0.6723]], "relaxed_in": "r²SCAN", "starting_structure": "a calculated one from the Alexandria database"}, "ground_state": {"method": "r²SCAN", "program": "our DFT code", "energy_above_hull_meV_per_atom": 2, "magnetic_order": "ferromagnetic"}, "run_times": {"this_property": ["Our DFT code, r²SCAN single point with Bader charges (4 atoms, 3,840 k-points, spin-polarised): 67 s on 16 vCPUs (AMD EPYC)."]}}